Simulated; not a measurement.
{"formula": "Cs3Cu2Br5", "space_group": "Pnma", "property": "orbital make-up of the electronic states", "method": {"name": "r²SCAN+rVV10, with Löwdin's projections of the states", "program": "our DFT code", "known_error": "In our tests on 61 crystals, our DFT code and VASP agreed within 0.05 eV on a centre and 1 point on a share nine times in ten, but another choice of orbitals often changes a share by 10 to 60% of itself, and typically moves a centre by 0.1 eV, or by 0.3 for an early metal's d and 0.7 for a metal's p."}, "notes": ["Our DFT code projects the states on free atoms' orbitals, made orthogonal by Löwdin's method, and our own script averages over energy, so counts and shares are approximate.", "A shell's centre is the mean energy of the middle 80% of its filled states, over all its element's atoms, and its marks are the means around their 10% and 90% points. Its count includes its share of the bonds, so a formally empty shell has one too.", "Energies are from the valence-band top, and states are counted down to −12 eV, or −17 for Cs 5p and Br 4p. A shell may have gaps between its marks, so its centre is a mean and needn't be a level. Weight in a distant band can pull a mark far out, and the centre too.", "The shares of the highest filled and the lowest empty state are means over any states that are degenerate with them. Those within 0.3 eV can differ, since a flatter band nearby can outweigh that state.", "The empty d shell of Cs isn't projected on, so the other atoms' shares take in part of that weight.", "These states are calculated without spin–orbit coupling, which would split Br 4p and Cs 5p.", "The remaining notes are on the crystal's structure and ground state.", "r²SCAN+rVV10 puts Cu's and Ag's filled d levels too high, so such a compound's gap is typically 1 to 2 eV too narrow, and can close."], "caution": "Some of these results are doubtful; see the notes after them.", "values": {"filled_shells": {"Cs 5p": {"electrons_per_atom": 6.0, "centre_eV": -8.28, "lower_mark_eV": -8.4, "upper_mark_eV": -8.1}, "Cu 3d": {"electrons_per_atom": 9.9, "centre_eV": -0.95, "lower_mark_eV": -3.1, "upper_mark_eV": -0.2}, "Br 4p": {"electrons_per_atom": 5.7, "centre_eV": -3.01, "lower_mark_eV": -4.3, "upper_mark_eV": -1.3}}, "shares_within_0.3_eV_of_the_valence_band_top_percent": {"Cu 3d": 73, "Br 4p": 25, "the rest": 3}, "shares_within_0.3_eV_of_the_conduction_band_bottom_percent": {"Br 4p": 8, "Cu 3d": 2, "the rest": 90}, "shares_of_the_highest_filled_state_percent": {"Cu 3d": 74, "Br 4p": 24, "the rest": 2}, "shares_of_the_lowest_empty_state_percent": {"Br 4p": 6, "Cu 3d": 2, "the rest": 92}}, "structure": {"cell": {"a": 9.516, "b": 10.893, "c": 13.347}, "sites": [["Cs", "4c", 0.0941, 0.25, 0.0505], ["Cs", "8d", 0.0464, 0.5111, 0.321], ["Cu", "4c", 0.207, 0.25, 0.4508], ["Cu", "4c", 0.2548, 0.25, 0.6316], ["Br", "4c", 0.1671, 0.25, 0.7948], ["Br", "4c", 0.2972, 0.25, 0.285], ["Br", "4c", 0.4628, 0.25, 0.0113], ["Br", "8d", 0.1926, 0.561, 0.0503]], "relaxed_in": "r²SCAN+rVV10", "starting_structure": "a measured one from the Crystallography Open Database"}, "ground_state": {"method": "r²SCAN+rVV10", "program": "our DFT code", "energy_above_hull_meV_per_atom": 0, "magnetic_order": "none"}, "notes_on_the_results": {"notes": ["The highest energy at which Cs 5p holds most of the states is −8.08 eV, and the next band begins 2.95 eV above that.", "The rest of the states lies in shells that aren't named, such as most elements' outer s, or in no orbital, as between the atoms. At the conduction-band bottom it is so large that the named shells are a poor description. Most metals' empty p shells aren't projected on, so their neighbours' counts and shares take in part of that weight."]}, "run_times": {"this_property": ["Our DFT code, r²SCAN+rVV10 single point with density of states (40 atoms, 3×3×3 k-mesh, 150-point k-mesh for the density of states): 2.0 min on 16 vCPUs (AMD EPYC)."]}}